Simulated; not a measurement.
{"formula": "Na4Pa3UN8", "space_group": "R-3m", "property": "electric field gradients and quadrupole couplings", "method": {"name": "r²SCAN", "program": "dft", "known_error": "In our tests on 74 crystals, none a known magnet or with a U, 83 quadrupole couplings lay typically 10% from the measured ones, but small ones can be far off, and in four salts with nearly degenerate d orbitals Fe's Mössbauer splittings were mostly 1.6 to 3 times too large."}, "notes": ["The gradients are for atoms at rest. Vzz is the tensor's principal value of largest size. A coupling is the size of eQVzz/h, for the isotope's tabulated quadrupole moment Q (Stone, IAEA, INDC(NDS)-0833, 2021). A site's number counts its element's sites in the structure's order.", "Spin–orbit coupling is left out, which can move the gradients at and beside Pa and U. In our tests it moved some heavy elements' by next to nothing, and Bi's in Bi₂Se₃ by over half.", "The gradients are those of the magnetic state, whose order, uneven filling of the orbitals or slight distortion can give a site a gradient or an asymmetry that the structure's symmetry forbids. Where it makes a site's atoms differ, the largest is given. An NQR line leaves out the hyperfine field of that order, which would split it.", "The remaining notes are on the crystal's structure and ground state.", "Few compounds of Pa have been made, so a missing competing phase is likelier than usual.", "A partly filled 5f shell has several states in r²SCAN, and a calculation can end in one that is up to 0.1 eV per atom above the lowest, with another gap and another ranking of the magnetic orders. In our tests against measurement, r²SCAN bound U₂N₃ too strongly, by 0.12 to 0.15 eV per atom, though it had UN's formation energy right.", "The ground state's moments on uranium are the spins alone, without the orbital moments that spin–orbit coupling brings. The real moments on uranium, and their order, may be quite different, or they may vanish.", "r²SCAN puts the filled 5f levels of uranium too high and the empty ones too low, so the real gap may be much wider than r²SCAN's.", "With spin–orbit coupling a gap in r²SCAN is usually too narrow, so it needn't be nearer the real one than the gap without.", "r²SCAN can choose the wrong magnetic order, or give one to a crystal that really has none."], "caution": "The crystal's structure or ground state is in some doubt; see the notes after the results.", "values": {"sites": {"Na1": {"Vzz_1e21_V_per_m2": -0.51, "asymmetry": 0.0, "Vzz_axis": "along c", "isotope": "23Na", "quadrupole_coupling_size_MHz": 1.29, "highest_NQR_line_MHz": 0.644}, "Na2": {"Vzz_1e21_V_per_m2": -0.61, "asymmetry": 0.06, "Vzz_axis": "at 46° to its shortest bond (to N)", "isotope": "23Na", "quadrupole_coupling_size_MHz": 1.54, "highest_NQR_line_MHz": 0.769}, "Pa": {"Vzz_1e21_V_per_m2": null}, "U": {"Vzz_1e21_V_per_m2": null}, "N1": {"Vzz_1e21_V_per_m2": 2.17, "asymmetry": 0.0, "isotope": "14N", "quadrupole_coupling_size_MHz": 1.07, "highest_NQR_line_MHz": 0.806}, "N2": {"Vzz_1e21_V_per_m2": 1.95, "asymmetry": 0.19, "isotope": "14N", "quadrupole_coupling_size_MHz": 0.964, "highest_NQR_line_MHz": 0.769}}}, "structure": {"cell": {"a": 7.12, "c": 16.874}, "sites": [["Na", "3a", 0, 0, 0], ["Na", "9e", 0.5, 0, 0], ["Pa", "9d", 0.5, 0, 0.5], ["U", "3b", 0, 0, 0.5], ["N", "6c", 0, 0, 0.2275], ["N", "18h", 0.1651, 0.8349, 0.5613]], "relaxed_in": "r²SCAN", "starting_structure": "a calculated one from the Alexandria database"}, "ground_state": {"method": "r²SCAN", "program": "dft", "energy_above_hull_meV_per_atom": 0, "magnetic_order": "antiferromagnetic", "kind_of_order_is_decided_in_this_method": false}, "notes_on_the_results": {"notes": ["In 10²¹ V/m², Vzz comes out as +86.2 (asymmetry 0.02) at Pa and +77.7 (asymmetry 0.00) at U. That isn't given as a value, since the f shell may be partly filled, and this calculation can't be relied on for which of its orbitals are filled.", "The remaining notes are on the crystal's structure and ground state.", "The magnetic order is undecided, since the lowest states are too close to rank with confidence."]}, "run_times": {"this_property": ["r²SCAN single point with electric field gradients (32 atoms, 108 k-points, spin-polarised): 65 s on 16 vCPUs (Intel Xeon)."]}}